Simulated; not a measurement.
{"formula": "C17H13ClFNO3", "space_group": "P-1", "property": "spin–orbit splittings at the band edges", "method": {"name": "r²SCAN with spin–orbit coupling", "program": "dft", "known_error": "In our tests on 11 semiconductors with no atom heavier than tellurium, r²SCAN's split-off energies were typically 5% under the measured ones (in Carrier and Wei, arXiv:cond-mat/0403409), while its gaps are usually too narrow, and its spin splittings have had only one test against measurement (Sakano et al., arXiv:1205.3005)."}, "notes": ["The bands, and so the gap, were made self-consistent with spin–orbit coupling, with no atom moved.", "The crystal has an inversion, which with time reversal keeps every level twofold, so no band's spins are split.", "Coordinates of k are in the reciprocal axes of the conventional cell."], "caution": "The crystal's structure or ground state is in some doubt; see the notes after the results.", "structure": {"cell": {"a": 9.053, "b": 9.253, "c": 10.009, "alpha": 99.59, "beta": 101.59, "gamma": 112.79}, "sites": [["C", "2i", 0.0183, 0.3365, 0.3836], ["C", "2i", 0.0391, 0.4335, 0.2907], ["C", "2i", 0.1361, 0.3937, 0.5148], ["C", "2i", 0.1305, 0.2295, 0.9258], ["C", "2i", 0.1758, 0.5869, 0.3278], ["C", "2i", 0.1988, 0.1133, 0.8667], ["C", "2i", 0.2703, 0.0467, 0.4431], ["C", "2i", 0.2746, 0.5441, 0.5537], ["C", "2i", 0.2712, 0.3927, 0.0198], ["C", "2i", 0.293, 0.6405, 0.4596], ["C", "2i", 0.2937, 0.9499, 0.3642], ["C", "2i", 0.2984, 0.0724, 0.9853], ["C", "2i", 0.3196, 0.8323, 0.2672], ["C", "2i", 0.3947, 0.3629, 0.1186], ["C", "2i", 0.4055, 0.2208, 0.1036], ["C", "2i", 0.4602, 0.7634, 0.7744], ["C", "2i", 0.4798, 0.5205, 0.7474], ["H", "2i", 0.0513, 0.1739, 0.9901], ["H", "2i", 0.0918, 0.7783, 0.6428], ["H", "2i", 0.0518, 0.2499, 0.8403], ["H", "2i", 0.0955, 0.0015, 0.795], ["H", "2i", 0.2228, 0.466, 0.0781], ["H", "2i", 0.2127, 0.9819, 0.0259], ["H", "2i", 0.2553, 0.135, 0.5157], ["H", "2i", 0.2802, 0.1694, 0.8042], ["H", "2i", 0.3203, 0.8635, 0.167], ["H", "2i", 0.3336, 0.4666, 0.9549], ["H", "2i", 0.401, 0.7573, 0.4917], ["H", "2i", 0.3731, 0.0162, 0.9457], ["H", "2i", 0.44, 0.831, 0.3102], ["O", "2i", 0.1855, 0.6716, 0.2294], ["O", "2i", 0.4119, 0.8644, 0.7511], ["O", "2i", 0.4549, 0.3821, 0.6956], ["N", "2i", 0.3941, 0.6032, 0.6874], ["Cl", "2i", 0.1065, 0.6315, 0.8737], ["F", "2i", 0.1122, 0.304, 0.6081]], "relaxed_in": "r²SCAN+rVV10", "starting_structure": "a measured one from the Crystallography Open Database"}, "values": {"r²SCAN_gap_without_the_coupling_eV": 2.0, "r²SCAN_gap_with_the_coupling_eV": 2.0, "valence_top_at": "Γ", "conduction_bottom_at": "zone-boundary point k = (0, 0.5, −0.5)", "valence_spin_splitting_meV": 0, "valence_spin_splitting_coefficient_α_eV_Å": 0, "conduction_spin_splitting_meV": 0, "conduction_spin_splitting_coefficient_α_eV_Å": 0}, "ground_state": {"method": "r²SCAN+rVV10", "program": "dft", "energy_above_hull_meV_per_atom": 336, "magnetic_order": "none"}, "notes_on_the_results": {"notes": ["Without the coupling, neither edge is a threefold level that lies clear of the other bands, so no split-off energy is given.", "The remaining notes are on the crystal's structure and ground state.", "Its volume ends 7% smaller than in the measured structure from which it began. The calculation leaves out thermal and zero-point expansion.", "In our tests on crystals of molecules, so narrow a gap in r²SCAN+rVV10 was typically 25 to 40% narrower than HSE06's, which may itself be too narrow."]}, "run_times": {"this_property": ["r²SCAN single point, 2 runs (72 atoms): 11 s (18 k-points) and 27 s (60 k-points) on 16 vCPUs (AMD EPYC).", "r²SCAN single point with band energies, 2 runs (72 atoms, 18 k-points): 15 s (bands at 15 k-points) and 30 s (bands at 69 k-points) on 16 vCPUs (AMD EPYC).", "r²SCAN+SOC single point with band energies (72 atoms, 18 k-points, with a search for the band edges over many further k-points): 29 s on 16 vCPUs (AMD EPYC).", "Together these used 30 vCPU-minutes."]}}